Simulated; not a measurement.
{"formula": "Rb3BO3", "space_group": "P2_1/c", "property": "electric field gradients and quadrupole couplings", "method": {"name": "r²SCAN", "program": "dft", "known_error": "In our tests on 74 crystals, 83 quadrupole couplings of various elements lay typically 10% from the measured ones, and within 25% four times in five, though small ones can be far off."}, "notes": ["The gradients are for atoms at rest. Vzz is the tensor's principal value of largest size. A coupling is the size of eQVzz/h, for the isotope's tabulated quadrupole moment Q (Stone, IAEA, INDC(NDS)-0833, 2021). A site's number counts its element's sites in the structure's order.", "The remaining notes are on the crystal's structure and ground state.", "The gap in r²SCAN is typically 20 to 30% too narrow, by our tests."], "values": {"sites": {"Rb1": {"Vzz_1e21_V_per_m2": -6.06, "asymmetry": 0.47, "isotope": "87Rb", "quadrupole_coupling_size_MHz": 19.6, "highest_NQR_line_MHz": 10.1}, "Rb2": {"Vzz_1e21_V_per_m2": 5.97, "asymmetry": 0.77, "isotope": "87Rb", "quadrupole_coupling_size_MHz": 19.3, "highest_NQR_line_MHz": 10.5}, "Rb3": {"Vzz_1e21_V_per_m2": 5.2, "asymmetry": 0.38, "isotope": "87Rb", "quadrupole_coupling_size_MHz": 16.8, "highest_NQR_line_MHz": 8.59}, "B": {"Vzz_1e21_V_per_m2": 2.58, "asymmetry": 0.01, "Vzz_axis": "at 90° to its shortest bond (to O)", "isotope": "11B", "quadrupole_coupling_size_MHz": 2.53, "highest_NQR_line_MHz": 1.27}, "O1": {"Vzz_1e21_V_per_m2": -6.66, "asymmetry": 0.41, "isotope": "17O", "quadrupole_coupling_size_MHz": 4.12, "highest_NQR_line_MHz": 1.2}, "O2": {"Vzz_1e21_V_per_m2": -7.05, "asymmetry": 0.37, "isotope": "17O", "quadrupole_coupling_size_MHz": 4.36, "highest_NQR_line_MHz": 1.28}, "O3": {"Vzz_1e21_V_per_m2": -6.48, "asymmetry": 0.51, "isotope": "17O", "quadrupole_coupling_size_MHz": 4.01, "highest_NQR_line_MHz": 1.15}}}, "structure": {"cell": {"a": 6.726, "b": 9.437, "c": 10.744, "beta": 127.91}, "sites": [["Rb", "4e", 0.1517, 0.2202, 0.3013], ["Rb", "4e", 0.2708, 0.6046, 0.065], ["Rb", "4e", 0.2909, 0.0027, 0.0456], ["B", "4e", 0.4118, 0.681, 0.8379], ["O", "4e", 0.2478, 0.5656, 0.7788], ["O", "4e", 0.3687, 0.7038, 0.3993], ["O", "4e", 0.3807, 0.1819, 0.6624]], "relaxed_in": "r²SCAN", "starting_structure": "a guess, made by putting other elements into another crystal's structure, and relaxing or resizing it with learned potentials"}, "ground_state": {"method": "r²SCAN", "program": "dft", "energy_above_hull_meV_per_atom": 0, "magnetic_order": "none"}, "notes_on_the_results": {"notes": ["Among the atoms of B, Vzz lies along 2 different directions.", "By Löwdin's projections, B's p orbital along the axis of Vzz holds 0.65 electrons, and the two across it 0.65 each on average. These counts move charge from anions to cations, so they compare only between sites with like neighbours, and to about 0.03 electron. In our tests an imbalance of under 0.2 electron followed the gradient poorly."]}, "run_times": {"this_property": ["r²SCAN single point with electric field gradients (28 atoms, 72 k-points): 12 s on 16 vCPUs (Intel Xeon).", "r²SCAN single point (28 atoms, 72 k-points): 17 s on 16 vCPUs (Intel Xeon).", "Together these used 7.7 vCPU-minutes."]}}